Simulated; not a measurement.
{"title": "A matched pair for the selective deposition of Mo: MoO₂Cl₂, with phenol as the inhibitor, on Mo(110) and on Si₃N₄", "precursor": "MoO₂Cl₂ [dichlorodioxomolybdenum]", "inhibitor": "phenol", "series": ["Selective deposition: MoO₂Cl₂ [dichlorodioxomolybdenum], after each inhibitor, on two surfaces. The first is bare Mo(110), and the second is amorphous Si₃N₄ with 4.3 NH₂ and 4.3 NH per nm²"], "method": "Plane-wave PAW DFT, on periodic slabs. Learned potentials quenched any glass and proposed the poses and paths, and r²SCAN+rVV10 refined the lowest, so it gives the structures, bond lengths and charges. The other functionals' energies are single points on those structures, with hybrids only where the slab has a gap. A lower pose or path may exist, and only a few sorts of first reaction were searched. On a layer those were up to three sorts at what is left of the surface, and one attack on the inhibitor.", "known_errors": "Such calculations failed our test of whether they predict a measured selectivity. A kinetic rule, which we fixed beforehand, turned their energies into a call of growth on one surface, on the other, or with no selectivity. It was right for 22 of 50 published cases (44%), where always saying “no selectivity” is right for 25. Of the 25 selective cases it got 6 and had 3 backwards, and it called 9 of the other 25 selective. Where all the functionals agreed it was right for 19 of 38. On 24 further cases it got 11, as does that same guess. This tests the slabs, the energies and that rule together, and says nothing of any one energy's accuracy. The simpler comparisons of rates that are given here weren't tested themselves, and neither they nor the methods' agreement should be read as a forecast of whether or where a film grows. Each surface is one small, ideal patch, which is taken to stay as it is. A rate is that of the most reactive site that was found, however scarce, so a face with few such sites can seem as reactive as one with many. Steps, grain boundaries, dirt, later reactions, the precursor's decomposition in the gas and the growth of nuclei are left out, so a ratio of first steps' rates isn't a film's selectivity. This method's transition states missed our check against measurements: r²SCAN+rVV10 put 18 of 19, mostly of small molecules on silicon and metals, lower against the gas than experiments do, and was off by 0.38 eV on average (76% of their mean size, or 3.7 decades in a rate at 250 °C), and rev-vdW-DF2 by 0.30 eV (59%). A second check judged r²SCAN+rVV10's mean errors by pass marks that we fixed beforehand. Its measurements are mostly of small molecules, and its desorptions mostly of weakly bound ones, near 200 K. The 55 free-energy barriers to desorption from metals were 22% off, mostly too high, which passes, but is no better than guessing one value for all (rev-vdW-DF2 was 30% off, mostly too low, and misses). Without Au and Ag r²SCAN+rVV10's error is 32%, which would miss. The 31 on bare oxides and graphite were 18% off, which passes (rev-vdW-DF2 was 29% off, and misses). The 20 prefactors of desorption were 1.5 decades off, mostly too high, which only just passes, but is no better than guessing one value for all. The 16 free-energy barriers to a first reaction on metals were 26% off, mostly too low, which misses (rev-vdW-DF2 was 26% off, mostly too low, and misses). The 14 free-energy barriers to a layer's decomposition on metals were 51% off, mostly too high, which misses, and is no better than guessing one value for all (rev-vdW-DF2 was 50% off, and misses). The worst was four times too high, in a perfect layer that left its fragments no free site, and 3 more layers gave no value. The 10 chances that a precursor reacts at a collision were 4.2 decades off, too high in 8, which misses, and is no better than guessing one value for all (rev-vdW-DF2 was 4.0 decades off, too high in 8, and misses). About half of those references are our estimates from the dose that saturates a face, whereas the calculation is for its best site. The 12 chances that H₂ or CH₄ reacts at a collision with a metal were 1.6 decades off, too high in 12, which passes (rev-vdW-DF2 was 1.0 decades off, too high in 10, and passes). The 43 full layers' densities were 27% off, which misses. On metals the outcome was right for 42 of 43 molecules that react on heating, and 18 of 27 that leave whole, which misses. Another 5 of its slowest cases hadn't ended. No rate was checked for a precursor of Mo, Ru or Hf, on a native oxide, or for any precursor on a layer. The Si₃N₄ slab isn't in its lowest form. The values here count from the slab as it was prepared, unless they say otherwise.", "definitions": "Energies are electronic ones, in eV, with no zero-point term. A binding energy, a top and a reaction energy count from the surface and the molecule apart, and are negative where they lie lower. A reaction's top is its highest saddle, or what stands in for one, and its products may lie higher still. Its barrier is that top above the whole molecule's bound state, as it's given. No barrier was searched between that state and the gas or a path's start, so the desorption barrier is taken as the binding's size. A reaction's values are those of the site where its path was followed, and its product may lie lower at another. A table of the fastest reaction's rates takes each method's own fastest at each temperature. But on a layer each reaction's way in from the gas was followed too, and gives the top where it's the harder step. A star marks what is bound to the surface, and ·H a molecule or ligand that has taken up a hydrogen.", "rates": {"about": "Rates are by transition-state theory, from each named method's energies on r²SCAN+rVV10's structures, with a value for each temperature. The spread is the range of the methods' logarithms. rev-vdW-DF2 and optB88-vdW are close kin, so their agreement shows little. Gases are ideal, with their translation, rigid rotation, symmetry number and spin. Calculated vibrations are r²SCAN+rVV10's harmonic ones, of the whole molecule and of the surface's light atoms that it engages. A small imaginary one counts as real, and any under 50 cm⁻¹ is raised to that. Vibrations from the clean face are r²SCAN+rVV10's harmonic ones for the same sort of state without the inhibitor, so they leave out any entropy that crowding takes. Estimated vibrations come from a rule of ours, which turns a gas's rigid motions into soft vibrations and is fitted to calculated ones, so their prefactors are only typical ones. On 919 calculated states, most of them outside that fit, it misses the free energy's thermal part by 12% on average (about 13-fold in a rate at 280 °C), and by far more with bulky ligands, so it's shifted to match a like calculated state where there is one. Every site is taken to cover 0.2 nm², to match the calculated one, to ignore its neighbours and to trap each molecule that strikes it while it's empty. Desorption follows from that by detailed balance. “At once” marks a constant over kT/h, about 10¹³ s⁻¹, where this theory fails and no spread is given. A reaction's rate is how fast an unreacted site is converted for good, if that were its only reaction. A product can fall back until its by-product leaves, or until a further step uses it up, which is assumed to take a second. Only the time that a site spends unreacted is counted, so a rate can exceed that step's. A reaction with no barrier, whose product lies below the bound molecule, is taken straight from the gas, with no wait as that molecule, so its rate is an upper limit. An H atom that splits off an arriving molecule on a metal is assumed not to return. The rate includes the wait for a molecule, so it can't exceed the collisions, and methods that all reach that limit may still differ on the barrier. Tunnelling, other conformers and a weakly bound molecule's free gliding are left out, so the spread isn't the whole error. These are single steps on an ideal face, and not rates of growth.", "celsius": [250, 400, 550], "pressures_Pa": {"precursor": 10, "inhibitor": 100}}, "surfaces": {"Mo(110)": {"is": "bare Mo(110)", "work_function_eV": {"r²SCAN+rVV10": 4.74}}, "Si₃N₄": {"is": "amorphous Si₃N₄ with 4.3 NH₂ and 4.3 NH per nm²", "note": "This is one patch of 1.2 nm² of one glass, whose sites differ from each other and from other patches'. Its top has tetrahedra that share an edge, which may be unusually reactive.", "slab's_band_edges_from_the_vacuum_eV": {"r²SCAN+rVV10": {"highest_filled": -4.53, "lowest_empty": -0.76}, "HSE06-D3(BJ)": {"highest_filled": -5.15, "lowest_empty": -0.75}}}}, "precursor_on_the_clean_surfaces": {"Mo(110)": {"cell": "1.12 nm², 64 atoms before the gas, 3×3 k-points and 540 eV", "doubts": ["Some of these results are doubtful; see the notes after them."], "whole_molecule": {"held_by": "4 bonds between its Mo and the face's Mo, 4 bonds between its O and the face's Mo and 5 bonds between its Cl and the face's Mo", "shortest_distances_Å": {"its Mo to the face's Mo": 2.39, "its O to the face's Mo": 1.91, "its Cl to the face's Mo": 2.51}, "its_most_stretched_bond": "Mo–Cl, by 27%", "bader_charge_of_the_bound_molecule_e": -2.42, "binding_energy_eV": {"r²SCAN+rVV10": -5.06, "rev-vdW-DF2": -4.54, "optB88-vdW": -4.52, "spread": "0.54 eV (11%)"}, "vibrations": "calculated", "desorption": {"log10_prefactor_per_second_at_400_C": 17.6, "log10_rate_constant_per_second": {"r²SCAN+rVV10": [-30.1, -19.5, -12.7], "rev-vdW-DF2": [-25.1, -15.5, -9.5], "optB88-vdW": [-24.9, -15.4, -9.4], "spread": [5.2, 4.1, 3.3]}}}, "fastest_reaction_by_r²SCAN+rVV10_at_400_C": {"equation": "MoO₂Cl₂ → MoO₂Cl* + Cl*", "doubts": ["Some of these results are doubtful; see the notes after them."], "sort": "scission of its Mo–Cl bond", "bader_charge_of_the_gas's_atoms_at_its_end_e": -2.71, "reaction_energy_eV": {"r²SCAN+rVV10": -5.98, "rev-vdW-DF2": -5.35, "optB88-vdW": -5.3, "spread": "0.68 eV (11%)"}, "vibrations": "calculated", "notes_on_the_results": {"doubts": ["No barrier was found on the path to its product, so its rate is an upper limit.", "Its reaction energy is that of a lower form of the product, to which no way was calculated."]}}, "other_reactions": [{"equation": "MoO₂Cl₂ → MoOCl* + O* + Cl*, in which further bonds part too", "doubts": ["Some of these results are doubtful; see the notes after them."], "r²SCAN+rVV10": {"reaction_energy_eV": -6.15}, "notes_on_the_results": {"doubts": ["Another proposed path, which might be lower, came to nothing in DFT.", "One of its bonds parts where no saddle was located, so its saddle is that of another stage.", "Bonds other than its own changed too, and the energies include that."]}}], "notes_on_the_results": {"doubts": ["The bound molecule has a bond far longer than in the gas (Mo–Cl, by 27%), so it's only loosely called whole.", "The single point of the bound molecule has a force of 0.18 eV/Å, where the run that made its structure had 0.02. That run had no spin, and the single point has moments."]}}, "Si₃N₄": "It isn't given here."}, "inhibitor_on_the_clean_surfaces": {"Mo(110)": {"cell": "1.12 nm², 64 atoms before the gas, 3×3 k-points and 540 eV", "whole_molecule": {"held_by": "10 bonds between its C and the face's Mo and 1 bond between its O and the face's Mo", "shortest_distances_Å": {"its C to the face's Mo": 2.2, "its O to the face's Mo": 2.39}, "its_most_stretched_bond": "C–C, by 5%", "bader_charge_of_the_bound_molecule_e": -1.02, "binding_energy_eV": {"r²SCAN+rVV10": -3.0, "rev-vdW-DF2": -2.68, "optB88-vdW": -2.48, "spread": "0.52 eV (17%)"}, "vibrations": "calculated", "desorption": {"log10_prefactor_per_second_at_400_C": 18.3, "log10_rate_constant_per_second": {"r²SCAN+rVV10": [-10.5, -4.0, 0.0], "rev-vdW-DF2": [-7.4, -1.7, 1.9], "optB88-vdW": [-5.5, -0.2, 3.2], "spread": [5.0, 3.8, 3.2]}}}, "fastest_reaction_by_r²SCAN+rVV10_at_400_C": {"equation": "phenol → OPh* + H*, by O–H scission", "doubts": ["Some of these results are doubtful; see the notes after them."], "sort": "scission of its O–H bond", "lengths_at_its_top_Å": {"O–H, parting": 1.24}, "bader_charge_of_the_gas's_atoms_at_its_end_e": -1.77, "vibrations": "calculated", "log10_prefactor_per_second_at_400_C": 12.9, "notes_on_the_results": {"doubts": ["Its reaction energy is that of a lower form of the product, to which no way was calculated."]}}, "other_reactions": [{"equation": "phenol → C₆H₅O* + H*, by C–H scission"}]}, "Si₃N₄": {"whole_molecule": {"held_by": "1 hydrogen bond between its H and the face's N and 1 hydrogen bond between its O and the face's H", "shortest_distances_Å": {"its H to the face's N": 1.67, "its O to the face's H": 2.2}, "its_most_stretched_bond": "O–H, by 5%", "bader_charge_of_the_bound_molecule_e": -0.07, "binding_energy_eV": {"r²SCAN+rVV10": -1.11, "rev-vdW-DF2": -1.01, "optB88-vdW": -1.17, "HSE06-D3(BJ)": -1.19, "ωB97M-V": -1.09, "spread": "0.18 eV (16%)"}, "vibrations": "calculated", "desorption": {"log10_prefactor_per_second_at_400_C": 17.6, "log10_rate_constant_per_second": {"r²SCAN+rVV10": [8.0, 10.2, 11.5], "rev-vdW-DF2": [8.9, 10.9, 12.1], "optB88-vdW": [7.5, 9.7, 11.2], "HSE06-D3(BJ)": [7.3, 9.6, 11.0], "ωB97M-V": [8.2, 10.3, 11.6], "spread": [1.6, 1.3, 1.1]}}}, "fastest_reaction_by_r²SCAN+rVV10_at_400_C": {"equation": "NH₂* + phenol → OPh* + NH₃", "sort": "condensation of its O–H with the face's N–H group", "lengths_at_its_top_Å": {"O–H, parting": 1.81, "H–N, forming": 1.03, "Si–O, forming": 2.37}, "reaction_energy_with_the_by_product_in_the_gas_eV": {"r²SCAN+rVV10": -0.73, "rev-vdW-DF2": -0.69, "optB88-vdW": -0.79, "HSE06-D3(BJ)": -0.76, "ωB97M-V": -0.78, "spread": "0.10 eV (14%)"}, "desorption_barrier_of_the_by_product_eV": {"r²SCAN+rVV10": 0.51, "rev-vdW-DF2": 0.48, "optB88-vdW": 0.54, "HSE06-D3(BJ)": 0.54, "ωB97M-V": 0.51, "spread": "0.06 eV (12%)"}, "vibrations": "calculated and estimated", "log10_prefactor_per_second_at_400_C": 12.4}, "other_reactions": [{"equation": "phenol → OPh* + H*, by O–H scission, opening one of the face's Si–N bonds", "notes_on_the_results": {"doubts": ["At 400 °C its product mostly falls back."]}}]}}, "inhibitor_layers": {"Mo(110)": {"form": "a layer of C₆H₅O from phenol, held by O–Mo and C–Mo bonds (phenol → C₆H₅O* + ½ H₂)", "doubts": ["Some of these results are doubtful; see the notes after them."], "molecules_in_the_cell": 4, "molecules_per_nm2": 2.6, "height_Å": 2.8, "bonds_to_the_face": {"O–Mo": {"for_each_molecule": 1.5, "mean_Å": 2.19}, "C–Mo": {"for_each_molecule": 9.0, "mean_Å": 2.46}}, "share_of_the_face_hidden_from_above": 0.92, "widest_opening_from_above_Å": 1.2, "widest_opening_with_one_missing_Å": 5.4, "energy_of_adding_the_first_eV": {"r²SCAN+rVV10": -3.28, "rev-vdW-DF2": -3.04, "optB88-vdW": -2.85, "spread": "0.43 eV (13%)"}, "notes_on_the_results": {"doubts": ["The program warned of the cell with 5 molecules (density in vacuum)."]}}, "Si₃N₄": {"form": "a layer of C₆H₅O and H from phenol, held by O–Si bonds, in which each molecule has opened one of the face's own bonds (phenol → C₆H₅O* + H*)", "doubts": ["Some of these results are doubtful; see the notes after them."], "molecules_in_the_cell": 2, "molecules_per_nm2": 1.7, "height_Å": 4.6, "bonds_to_the_face": {"O–Si": {"for_each_molecule": 1.0, "mean_Å": 1.67}}, "share_of_the_face_hidden_from_above": 0.52, "widest_opening_from_above_Å": 4.8, "widest_opening_with_one_missing_Å": 8.1, "face's_protons_left_in_the_cell": {"N–H": 17}, "energy_of_adding_the_first_eV": {"r²SCAN+rVV10": -1.89, "rev-vdW-DF2": -1.61, "optB88-vdW": -1.81, "HSE06-D3(BJ)": -1.89, "ωB97M-V": -1.92, "spread": "0.31 eV (16%)"}, "notes_on_the_results": {"doubts": ["Its first molecule's energy is -1.89 eV in r²SCAN+rVV10, where the separate calculation of its reactions on the clean face gave -1.45, at another site or in another pose or cell."]}}}, "precursor_on_a_full_layer": {"Mo(110)": {"cell": "1.54 nm², with 136 atoms in the slab and its layer, 2×2 k-points and a cutoff of 540 eV", "whole_molecule": {"held_by": "bonding of its Mo to an inhibitor's C and bonding of its O to the face's Mo", "shortest_distances_Å": {"its O to the face's Mo": 2.09, "its Mo to an inhibitor's C": 2.16}, "height_of_its_Mo_above_the_undisturbed_layer's_highest_heavy_atom_Å": 1.3, "bader_charge_of_the_bound_molecule_e": -0.96, "binding_energy_eV": {"r²SCAN+rVV10": -1.08, "rev-vdW-DF2": -0.62, "optB88-vdW": -0.68, "spread": "0.46 eV (43%)"}, "vibrations": "estimated", "desorption": {"log10_prefactor_per_second_at_400_C": 18.2, "log10_rate_constant_per_second": {"r²SCAN+rVV10": [8.8, 10.9, 12.2], "rev-vdW-DF2": ["at once", "at once", "at once"], "optB88-vdW": [12.7, "at once", "at once"]}}}}, "Si₃N₄": {"note": "These take the layer as given, though r²SCAN+rVV10 doesn't show it to stay at 400 or 550 °C.", "whole_molecule": {"held_by": "bonding of its Mo to the face's N, hydrogen bonding of its O to the face's H and hydrogen bonding of its Cl to the face's H", "shortest_distances_Å": {"its O to the face's H": 1.99, "its Mo to the face's N": 2.27}, "height_of_its_Mo_above_the_undisturbed_layer's_highest_heavy_atom_Å": -1.9, "bader_charge_of_the_bound_molecule_e": -0.22, "binding_energy_eV": {"r²SCAN+rVV10": -1.35, "rev-vdW-DF2": -1.19, "optB88-vdW": -1.4, "HSE06-D3(BJ)": -1.54, "spread": "0.35 eV (26%)"}, "vibrations": "estimated", "desorption": {"log10_prefactor_per_second_at_400_C": 17.5, "log10_rate_constant_per_second": {"r²SCAN+rVV10": [4.3, 7.2, 9.1], "rev-vdW-DF2": [5.9, 8.5, 10.1], "optB88-vdW": [3.9, 6.9, 8.8], "HSE06-D3(BJ)": [2.4, 5.8, 7.9], "spread": [3.5, 2.7, 2.2]}}}, "fastest_reaction_by_r²SCAN+rVV10_at_400_C": {"equation": "N–H* + MoO₂Cl₂ → N–MoO₂Cl* + HCl", "sort": "exchange of its Cl with the face's N–H", "lengths_at_its_top_Å": {"N–H, parting": 1.4, "Mo–Cl, parting": 3.27, "Mo–N, forming": 2.01}, "reaction_energy_with_the_by_product_in_the_gas_eV": {"r²SCAN+rVV10": 0.07, "rev-vdW-DF2": 0.13, "optB88-vdW": 0.0, "HSE06-D3(BJ)": -0.18, "spread": "0.31 eV"}, "desorption_barrier_of_the_by_product_eV": {"r²SCAN+rVV10": 0.46, "rev-vdW-DF2": 0.42, "optB88-vdW": 0.5, "HSE06-D3(BJ)": 0.46, "spread": "0.08 eV (17%)"}, "vibrations": "calculated and estimated", "log10_prefactor_per_second_at_400_C": 13.2}, "other_reactions": [{"equation": "[C₆H₅O]* + MoO₂Cl₂ → Cl* + [C₆H₅O]MoO₂Cl, where the inhibitor's group is in square brackets", "r²SCAN+rVV10": {"reaction_energy_with_the_by_product_in_the_gas_eV": 0.51}}]}}, "precursor_on_a_layer_with_one_molecule_missing": {"Mo(110)": {"cell": "1.54 nm², with 124 atoms in the slab and its layer, 2×2 k-points and a cutoff of 540 eV", "not_searched": ["No further reaction was searched, since in the learned potential the precursor reacts freely with the face itself.", "The products of scission of its Mo–Cl bond didn't keep their bonds as DFT relaxed them."], "whole_molecule": {"held_by": "bonding of its Mo to the face's Mo, bonding of its O to the face's Mo and bonding of its Cl to the face's Mo", "shortest_distances_Å": {"its O to the face's Mo": 1.96, "its Mo to the face's Mo": 2.57}, "height_of_its_Mo_above_the_undisturbed_layer's_highest_heavy_atom_Å": -0.2, "bader_charge_of_the_bound_molecule_e": -1.92, "binding_energy_eV": {"r²SCAN+rVV10": -5.13, "rev-vdW-DF2": -4.65, "optB88-vdW": -4.66, "spread": "0.48 eV (9%)"}, "vibrations": "estimated", "desorption": {"log10_prefactor_per_second_at_400_C": 18.2, "log10_rate_constant_per_second": {"r²SCAN+rVV10": [-30.2, -19.4, -12.6], "rev-vdW-DF2": [-25.6, -15.8, -9.7], "optB88-vdW": [-25.7, -15.9, -9.7], "spread": [4.6, 3.6, 2.9]}}}, "fastest_reaction_by_r²SCAN+rVV10_at_400_C": {"equation": "MoO₂Cl₂ → its products* (Mo–Cl parted)", "doubts": ["Some of these results are doubtful; see the notes after them."], "sort": "the reaction of a pose as DFT relaxed it", "reaction_energy_eV": {"r²SCAN+rVV10": -5.02, "rev-vdW-DF2": -4.4, "optB88-vdW": -4.4, "spread": "0.62 eV (12%)"}, "vibrations": "estimated", "notes_on_the_results": {"doubts": ["No barrier was found on the path to its product. By r²SCAN+rVV10 at 400 °C its product mostly falls back, so its rate rests on the assumed further step, and would be higher if that is quicker.", "That nothing hinders its way from the gas is the learned potential's finding alone."]}}}, "Si₃N₄": {"note": "These take the layer as given, though r²SCAN+rVV10 doesn't show it to stay at 400 or 550 °C.", "whole_molecule": {"held_by": "bonding of its Mo to the face's N, hydrogen bonding of its O to the face's H and hydrogen bonding of its Cl to the face's H", "shortest_distances_Å": {"its Cl to the face's H": 2.46, "its O to the face's H": 1.93, "its Mo to the face's N": 2.2}, "height_of_its_Mo_above_the_undisturbed_layer's_highest_heavy_atom_Å": -2.7, "bader_charge_of_the_bound_molecule_e": -0.25, "binding_energy_eV": {"r²SCAN+rVV10": -1.45, "rev-vdW-DF2": -1.27, "optB88-vdW": -1.48, "HSE06-D3(BJ)": -1.71, "spread": "0.44 eV (30%)"}, "vibrations": "estimated", "desorption": {"log10_prefactor_per_second_at_400_C": 18.6, "log10_rate_constant_per_second": {"r²SCAN+rVV10": [5.2, 8.2, 10.1], "rev-vdW-DF2": [6.9, 9.5, 11.2], "optB88-vdW": [5.0, 8.0, 9.9], "HSE06-D3(BJ)": [2.7, 6.2, 8.5], "spread": [4.2, 3.3, 2.7]}}}, "fastest_reaction_by_r²SCAN+rVV10_at_400_C": {"equation": "N–H* + MoO₂Cl₂ → N–MoO₂Cl* + HCl", "sort": "exchange of its Cl with the face's N–H", "lengths_at_its_top_Å": {"N–H, parting": 1.06, "Mo–Cl, parting": 3.19, "Mo–N, forming": 2.15}, "reaction_energy_with_the_by_product_in_the_gas_eV": {"r²SCAN+rVV10": -0.3, "rev-vdW-DF2": -0.21, "optB88-vdW": -0.34, "HSE06-D3(BJ)": -0.54, "spread": "0.33 eV (110%)"}, "vibrations": "calculated and estimated", "log10_prefactor_per_second_at_400_C": 13.2, "notes_on_the_results": {"doubts": ["In the learned potential its products didn't keep the equation's bonds while they lay together on the surface, so only their energy apart is given."]}}, "other_reactions": [{"equation": "[C₆H₅O]* + MoO₂Cl₂ → Cl* + [C₆H₅O]MoO₂Cl, where the inhibitor's group is in square brackets", "r²SCAN+rVV10": {"reaction_energy_with_the_by_product_in_the_gas_eV": 0.36}}]}}, "comparison": {"about": "These are calculated steps on ideal slabs, and no forecast of whether or where a film grows, even where the methods agree. A rule that we built on such steps called 22 of 50 published cases of selective deposition rightly (44%), where always saying “no selectivity” gets 25. What follows comes from the same states as the rates above. The precursor's uptake is how often an empty site gains it for at least a second. Where the bound molecule stays that long, every collision is assumed to count, less any that a calculated saddle before that state turns back. Otherwise it's the collisions times the chance of its likeliest reaction that leaves its central atom there. It has a range where a product can fall back or carry that atom off, or where the whole molecule, if it ignored its neighbours, would fill most sites but leaves within a second, as the further step that uses that state up takes a second or no time. Where r²SCAN+rVV10 has a by-product leave within that second, its calculated exit is the further step, and gives no range. By our own criterion the inhibitor stays where a lone molecule takes the layer's form within 100 s at 100 Pa, and then can't return to the gas within a second. A form that loses an H to a metal, or an acidic one to a bare metallic nitride's N or a metal's adsorbed O (whose hop to the metal is assumed), stays instead unless it's over 0.2 eV uphill in free energy, with that H adsorbed or gone as H₂ at 0.1 Pa, and always where we lack the H's energy. The layer is then taken to be complete, unless heat removes one of its molecules, or takes one over the top of a scission on a metal (other than a β hydrogen's), within a second, which may only thin it, and the precursor then has no rate. Nor has it where a form that wouldn't last crosses such a top, or loses one of two fragments other than H, sooner than it returns to the gas. Otherwise, where no form stays the surface is taken to be clean, though a few molecules may still break there, and where only another form does, whose layer wasn't calculated, the precursor has no rate. A layer is full by our own cut-off on what a further molecule gains, and a missing molecule's site is as it was before the inhibitor came. Further bonds, cross-links and reactions of a molecule's leftover ligands are left out, and only a few sorts of loss were searched. A form that has given off a by-product is assumed not to return, though on a hydroxylated oxide it might, by taking a neighbouring OH's proton.", "the_inhibitor's_fate": {"Mo(110)": {"note": "These leave out its decomposition, which has no calculated rate.", "r²SCAN+rVV10": ["stays unless it decomposes", "stays unless it decomposes", "stays unless it decomposes"], "rev-vdW-DF2": ["stays unless it decomposes", "stays unless it decomposes", "stays unless it decomposes"], "optB88-vdW": ["stays unless it decomposes", "stays unless it decomposes", "stays unless it decomposes"]}, "Si₃N₄": {"note": "These leave out its decomposition, which has no calculated rate.", "r²SCAN+rVV10": ["stays", "stays in another form", "stays in another form"], "rev-vdW-DF2": ["stays", "stays in another form", "stays in another form"], "optB88-vdW": ["stays", "stays in another form", "stays in another form"], "HSE06-D3(BJ)": ["stays", "stays in another form", "stays in another form"], "ωB97M-V": ["reacts too slowly to stay", "has no known fate (its layer's energies and a lone molecule's disagree)", "stays in another form"]}}, "at_400_C": {"the inhibitor": "By r²SCAN+rVV10, on Mo(110) the inhibitor stays unless it decomposes, and on Si₃N₄ it stays in another form. On Mo(110) no rate is given for the layer's loss by heat or H₂. By ωB97M-V, on Si₃N₄ it has no known fate (its layer's energies and a lone molecule's disagree). The film's own surface is like Mo(110), so in this model further doses of the inhibitor would fare on the film as they do there."}}, "run_times": {"about": "Measured hours of all the calculations that this pair draws on, most of which other records share. A card is a GPU.", "programs": ["dft", "dft", "PET-MAD-S 1.6.0", "simple-dftd3 1.7"], "r²SCAN+rVV10": {"core_hours": 954.19}, "rev-vdW-DF2": {"core_hours": 118.17}, "optB88-vdW": {"core_hours": 110.68}, "HSE06-D3(BJ)": {"core_hours": 24.09, "card_hours": 0.01}, "ωB97M-V": {"core_hours": 52.68, "card_hours": 0.01}, "searches, and other runs": {"core_hours": 325.65, "card_hours": 0.23}}}